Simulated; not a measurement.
{"formula": "Sc4P3S", "space_group": "Pm-3m", "property": "optical response and colour of a metal", "method": {"name": "r²SCAN", "program": "dft", "known_error": "In our tests on 21 metals, its reflectance near 633 nm missed the measured one by 4 percentage points in the median, but by 19 to 28 in copper, TiN and AuAl₂, and in an earlier test by 38 in VN."}, "notes": ["The spectrum is that of independent particles, without local fields or spin–orbit coupling. The free electrons' damping isn't calculated, but taken as 0.1 eV. The transitions between bands are smeared by 0.1 eV, and their lifetimes, which would smooth peaks and dips, are left out.", "A reflectance is a flat surface's at normal incidence, and the colour is that of its mirror reflection in daylight. They and ε are means over polarisations. The film is free-standing and has that mean ε, and the sunlight is AM1.5G. The sphere is far smaller than the wavelength, and a value for a range is a mean over photon energy.", "The lowest plasmon is taken as the first energy at which ε₁ rises through zero with an ε₂ under 2, or under 5 if that zero is sharp. The strongest peak of energy loss can lie far higher. Over 8 eV ε₁ often grazes zero, so the plasmon can be many eV wide, and another zero could have counted. Its energy hasn't been tested against measurement."], "structure": {"cell": {"a": 5.288}, "sites": [["Sc", "1a", 0, 0, 0], ["Sc", "3c", 0, 0.5, 0.5], ["P", "3d", 0.5, 0, 0], ["S", "1b", 0.5, 0.5, 0.5]], "relaxed_in": "r²SCAN", "starting_structure": "a calculated one from the Alexandria database"}, "values": {"unscreened_plasma_energy_of_free_electrons_eV": 3.92, "lowest_plasmon_eV": 18.21, "interband_onset_eV": null, "reflectance_percent": {"450 nm": 36, "550 nm": 34, "633 nm": 33, "650 nm": 33}, "permittivity_at_633_nm": {"ε1": 6.9, "ε2": 8.2}, "interband_ε2": {"0.5 eV": 7.8, "0.75 eV": 2.5, "1 eV": 4.1, "1.25 eV": 7.6, "1.5 eV": 7.7, "2 eV": 8.0, "3 eV": 9.4, "5 eV": 8.9}, "colour_CIELAB": {"L*": 65, "a*": -2, "b*": -2, "C*": 3}, "sunlight_absorbed_by_an_opaque_piece_percent": 61, "daylight_through_a_10_nm_film_percent": 42, "absorption_of_a_small_sphere_in_water_um2_per_um3": {"400 to 700 nm": 13, "700 to 1350 nm": 10}, "mean_interband_ε2_from_800_to_2500_nm": 5.2}, "ground_state": {"method": "r²SCAN", "program": "dft", "energy_above_hull_meV_per_atom": 4, "magnetic_order": "none"}, "notes_on_the_results": {"notes": ["The mean ε₁ first rises through zero at 1.04 eV, but with an ε₂ of 5.4 that is too damped to count as a plasmon. The lowest zero that is sharp, or has little loss, is the plasmon at 18.21 eV.", "Up to 8 eV, the mean ε₂ of the transitions between bands has local peaks of 11 at 3.8 eV and 7.6 at 7.6 eV. It is already over 1 at 0.3 eV, the lowest energy that is looked at, so no onset is given. A clear window, in which it stays under 1 just above the plasmon, is looked for only where the plasmon lies under 5 eV.", "Between 0.5 and 5 eV, a small sphere of it in water absorbs with its most prominent peak at 0.97 eV, where its cross-section for each volume is 17 μm² per μm³ and ε is −2.5 + 5.8i. By 5 eV that cross-section has risen further, to 48. The sphere's plasmon needs ε₁ near −3.5 and a small ε₂."]}, "run_times": {"this_property": ["r²SCAN single point with independent-particle optics (8 atoms, 500 k-points, 99 bands, k·p interpolation between the k-points): 36 s on 4 vCPUs (AMD EPYC)."]}}